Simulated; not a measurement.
{"formula": "BaAu3Ga4", "space_group": "P4/mmm", "property": "plasma frequency and Fermi velocity", "method": {"name": "r²SCAN", "program": "The DFT code and BoltzTraP2 26.3.1", "known_error": "In our tests on 28 metals, its plasma frequencies missed the measured ones by 13% in the median and were mostly too high, most of all in the magnets Fe and FeSn, at 1.7 and 2.6 times the measured."}, "notes": ["BoltzTraP2 interpolated the bands from 300 irreducible k-points. The sums over the Fermi surface are at 300 K, without spin–orbit coupling. The plasma frequency is Drude's, unscreened. All electrons are taken to have one mean free path λ, which isn't calculated. Correlations that make electrons heavier are left out."], "values": {"plasma_frequency_eV": 5.57, "rms_fermi_velocity_1e5_m_per_s": 8.43, "resistivity_times_mean_free_path_1e-16_ohm_m2": 14.0, "lowest_plasma_frequency_eV": 3.67, "highest_plasma_frequency_eV": 6.31, "resistivity_times_mean_free_path_along_best_axis_1e-16_ohm_m2": 10.9, "resistivity_times_mean_free_path_along_worst_axis_1e-16_ohm_m2": 32.9}, "structure": {"cell": {"a": 4.516, "c": 8.448}, "sites": [["Ba", "1a", 0, 0, 0], ["Au", "1b", 0, 0, 0.5], ["Au", "2h", 0.5, 0.5, 0.1716], ["Ga", "4i", 0, 0.5, 0.3328]], "relaxed_in": "r²SCAN", "starting_structure": "a calculated one from the Alexandria database"}, "ground_state": {"method": "r²SCAN", "program": "dft", "energy_above_hull_meV_per_atom": 0, "magnetic_order": "none"}, "notes_on_the_results": {"notes": ["The plasma frequency is 6.31 eV in the ab plane and 3.67 along c, with a root mean square of 5.57. On their own k-mesh, these sums have 0.36 states per eV and atom at the Fermi level.", "The resistivity times λ is 10.9 × 10⁻¹⁶ Ω m² in the ab plane and 32.9 along c, with a harmonic mean of 14.0."]}, "run_times": {"this_property": ["r²SCAN single point with band energies, 2 runs (8 atoms, 294 k-points): 21 s (bands at 54 k-points) and 22 s (bands at 126 k-points) on 4 vCPUs (AMD EPYC).", "r²SCAN single point with band energies, 3 runs (8 atoms, 294 k-points): from 9 s (bands at 300 k-points) to 11 s (bands at 320 k-points) on 16 vCPUs (AMD EPYC), summing to 31 s.", "BoltzTraP2, band interpolation and Boltzmann transport, 3 runs (8 atoms): from 10 s (5 bands, 54 irreducible k-points) to 14 s (6 bands, 300 irreducible k-points) on 4 vCPUs (AMD EPYC), summing to 37 s.", "Together these used 14 vCPU-minutes."]}}